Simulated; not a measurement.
{"formula": "Sc8ZnGa2", "space_group": "C2/m", "property": "altermagnetism and spin splitting", "method": {"name": "r²SCAN", "program": "dft", "known_error": "Its classing of a given order agreed with a second analysis for all 137 antiferromagnets in our tests, so it is as sure as the calculated order and structure."}, "caution": "The crystal's structure or ground state is in some doubt; see the notes after the results.", "values": {"is_altermagnet": false, "largest_spin_moment_within_a_sphere_μB": 0.25}, "structure": {"cell": {"a": 16.966, "b": 4.647, "c": 6.259, "beta": 105.46}, "sites": [["Sc", "4i", 0.0923, 0, 0.4639], ["Sc", "4i", 0.1591, 0, 0.9705], ["Sc", "4i", 0.2944, 0, 0.6926], ["Sc", "4i", 0.4766, 0, 0.2257], ["Zn", "2a", 0, 0, 0], ["Ga", "4i", 0.316, 0, 0.267]], "relaxed_in": "r²SCAN", "starting_structure": "a calculated one from the Alexandria database"}, "ground_state": {"method": "r²SCAN", "program": "dft", "energy_above_hull_meV_per_atom": 68, "magnetic_order": "antiferromagnetic"}, "notes_on_the_results": {"notes": ["In the calculated order, spins are parallel out to 3.23 Å, and opposed in all of the Sc1–Sc1 pairs at 3.28 Å and in none of the Sc1–Sc3 pairs at 3.32 Å. An element's sites are numbered as they come in the structure. The real crystal's pattern can be another.", "It isn't an altermagnet, since a translation takes one spin's atoms to the other's, which makes the two spins' bands the same at every k-point. None of the orders that were searched is one.", "The remaining notes are on the crystal's structure and ground state.", "DFT often gives a metal weak moments that the real one lacks, so this one's may not be real."]}}